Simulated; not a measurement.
{"material": "amorphous SiO₂/largely crystalline HfO₂ with an oxide layer of 75% Y and 25% La", "family": "dipole layers between amorphous silica and largely crystalline hafnia", "design": {"dopant": "Y", "codopant": "La", "share": 25}, "added_cations_1e14_per_cm2": {"La": 1.81, "Y": 5.44}, "method": "Learned potentials made this structure. NEP89 quenched the two films, and PET-MAD relaxed them, and then, with every mass set to 25 u, melted the middle of the stack at 5000 K, held it at 3200 K for 4.5 ps, cooled it to 1400 K in 9 ps and then to 100 K, and relaxed it. r²SCAN at 500 eV (PAW, Γ point, dipole correction) then relaxed it for up to 12 steps, towards 0.12 eV/Å. Atoms tagged 0 stayed where the potentials put them, and those tagged 2 moved as one body. The undoped stacks' and crystalline oxides' values were calculated beforehand in the DFT code, with the same PAW files. A threshold shift is the vacuum step of a blank, which is the same stack with a layer of HfO₂, less this stack's.", "check_against_measurements": "This method missed its check: for six elements, differences between mean shifts were 0.32 V off, where 0.25 was allowed and predicting no change gives 0.44. That supports a large change's direction, and not its size. The other quantities are unchecked. Measured with Y alone, in other stacks: −0.14 V for 0.1 nm of its oxide, and −0.22 V for 0.7 nm (Zheng et al., IEEE Transactions on Electron Devices, 2022).", "limits": "There is no silicon channel, gate metal or fixed charge, and the layer was put at the interface by hand. The potentials have no explicit long-range electrostatics. PET-MAD's energies favour large dipoles more than r²SCAN's do, so it probably exaggerates differences between layers. The slab's free faces can set its gap. The melt's height is fixed by an assumed volume for each oxide, which the added thickness mostly repeats.", "note": "This is one small glass. Its step scatters from glass to glass by 0.6 to 1.2 V, depending on the layer, so only the mean of many is a prediction. A state's shares are as the DFT code divides it among the atoms, and another division would give other shares.", "zero_of_the_shifts": "The blank only adds HfO₂ to HfO₂, which should shift nothing, yet its vacuum step lies 0.26 ± 0.05 V from that of the stack with no layer, for an unknown cause. So the zero of these shifts is unsure by about that much, and those from the blank were mostly more negative than the measured ones.", "threshold_shift_of_all_cells_V": {"mean": -0.357, "standard_error": 0.072, "cells": 128, "mean_from_the_stack_with_no_layer": -0.092}, "r2SCAN": {"vacuum_step_hafnia_less_silica_eV": -2.276, "slab_gap_eV": 3.871, "highest_filled_state_shares": {"O": 0.92, "Si": 0.03, "Hf": 0.0, "Y": 0.02, "La": 0.03}, "lowest_empty_state_shares": {"O": 0.4, "Si": 0.0, "Hf": 0.6, "Y": 0.0, "La": 0.0}, "threshold_shift_V": 0.924, "largest_force_left_eV_per_angstrom": 0.298, "dopants": {"La": {"effective_coordination_number": 5.25, "oxygen_bond_angstrom": 2.42, "share_of_its_oxygens_on_Si": 0.3, "share_of_its_oxygens_on_Hf": 0.5}, "Y": {"effective_coordination_number": 5.4, "oxygen_bond_angstrom": 2.26, "share_of_its_oxygens_on_Si": 0.58, "share_of_its_oxygens_on_Hf": 0.5}}, "Si_O_Si_bridges": 41, "oxygens_on_one_Si": 14, "O_O_bonds": 0}, "structure_from_the_learned_potentials": {"cell_angstrom": [10.5, 10.5, 29.0], "elements": "O O O O Si O O Si O Si O Si O O O O O Si Si O O Si Si Si O Si O O O Si O O O Si Si O O O Si O Si O O Si O Si O O Si O O O O O Si O O O O O O Si O Si Si O O O Si O O Si O O Hf O O O O O Hf O Hf Hf O O O Hf Hf O Hf Hf O O Hf Hf O O O O O O O O O Hf O O Hf Hf O O O O O O O Hf O O O Hf Hf Hf O Hf Hf O O O Hf O O O Hf O O O Hf O Hf O Hf O O Y O O O Y O O O O La Y Y O Y La Y O O O", "tags": "11101010110011101010101001111111010100000111000000000001100111001111000111221212221211212222211111112212122121221211212111211122221221122111212211111111111111111111", "positions_angstrom": [[1.923, 4.606, 14.382], [7.802, 8.196, 9.707], [8.835, 4.032, 11.208], [5.884, 2.443, 5.429], [0.89, 1.649, 11.469], [0.564, 1.267, 5.344], [9.165, 8.759, 11.937], [8.22, 1.629, 8.229], [8.797, 5.885, 9.123], [5.25, 6.728, 15.333], [4.979, 0.571, 7.195], [3.121, 4.092, 7.612], [6.612, 8.63, 12.232], [0.61, 9.189, 9.746], [3.904, 0.157, 11.835], [8.508, 2.124, 5.19], [2.48, 8.494, 12.849], [9.2, 8.319, 5.807], [1.714, 8.481, 8.891], [8.0, 7.351, 5.201], [5.527, 0.757, 9.848], [5.835, 0.018, 8.448], [7.861, 8.06, 11.349], [1.862, 1.843, 8.707], [3.276, 1.653, 5.561], [4.431, 8.036, 8.851], [8.304, 1.944, 9.8], [3.246, 4.859, 9.04], [2.874, 5.535, 11.668], [3.127, 6.024, 10.159], [7.456, 2.12, 12.496], [1.891, 7.014, 9.707], [7.012, 6.582, 7.478], [8.94, 5.574, 10.7], [3.934, 6.487, 6.099], [3.223, 9.093, 9.07], [9.583, 1.3, 7.426], [5.411, 6.386, 5.405], [4.66, 1.943, 6.379], [0.157, 7.94, 5.157], [6.974, 6.236, 5.876], [9.844, 1.794, 11.998], [3.161, 1.703, 9.671], [8.457, 2.438, 11.322], [1.915, 0.639, 7.615], [9.534, 1.0, 5.823], [1.792, 3.168, 7.744], [2.84, 7.321, 5.24], [8.152, 7.243, 8.438], [7.395, 0.229, 8.041], [2.162, 9.77, 5.354], [4.149, 7.168, 7.541], [7.429, 4.682, 5.558], [3.195, 5.057, 6.324], [1.643, 8.293, 5.737], [6.589, 10.465, 14.261], [4.48, 6.965, 10.071], [9.048, 9.944, 5.556], [7.467, 2.858, 7.471], [10.41, 5.952, 11.216], [4.637, 2.665, 11.623], [6.744, 8.917, 13.827], [4.41, 3.12, 7.468], [1.981, 0.748, 5.97], [4.325, 1.356, 10.774], [0.702, 1.781, 9.846], [5.709, 8.928, 8.566], [5.48, 8.233, 14.636], [7.337, 3.072, 5.863], [9.196, 7.953, 7.41], [1.437, 8.235, 7.334], [2.739, 10.098, 12.807], [5.522, 0.958, 18.402], [0.511, 8.499, 20.161], [2.209, 0.56, 23.415], [0.457, 6.959, 23.839], [7.746, 0.574, 19.391], [2.212, 9.807, 21.83], [0.329, 0.536, 19.398], [5.71, 9.814, 21.827], [9.208, 0.561, 23.413], [5.71, 7.287, 22.028], [9.309, 9.828, 19.708], [5.709, 0.564, 23.411], [7.715, 5.676, 19.4], [0.146, 5.537, 18.893], [5.709, 2.037, 22.021], [7.299, 2.151, 18.183], [7.46, 8.401, 22.311], [7.46, 4.518, 23.784], [5.709, 5.813, 23.416], [0.461, 3.146, 22.313], [3.96, 4.518, 23.787], [0.501, 3.436, 20.253], [9.85, 7.682, 15.169], [1.739, 0.127, 16.032], [5.21, 6.398, 18.918], [2.389, 6.572, 18.969], [2.138, 9.186, 17.856], [3.215, 1.116, 19.655], [0.459, 4.516, 23.784], [9.21, 7.282, 22.018], [0.59, 1.638, 15.998], [7.462, 6.961, 23.838], [7.401, 8.616, 20.127], [7.46, 3.151, 22.31], [2.209, 7.279, 22.024], [9.35, 8.664, 18.111], [3.958, 8.399, 22.314], [9.206, 4.313, 19.663], [7.46, 9.768, 23.786], [0.458, 9.766, 23.781], [7.41, 3.256, 20.184], [2.209, 2.029, 22.023], [5.691, 8.911, 17.829], [4.02, 8.873, 20.014], [3.957, 6.959, 23.843], [5.872, 4.727, 19.716], [9.21, 2.032, 22.023], [7.228, 1.421, 16.358], [3.944, 3.78, 20.095], [2.026, 4.662, 19.654], [3.959, 3.15, 22.312], [3.882, 7.677, 18.234], [8.995, 3.26, 17.979], [2.011, 10.084, 19.726], [2.209, 5.81, 23.416], [5.709, 4.565, 21.829], [3.959, 1.709, 23.839], [3.961, 9.768, 23.788], [3.888, 2.329, 18.306], [7.458, 1.711, 23.836], [9.207, 9.81, 21.828], [1.217, 6.982, 16.291], [5.89, 9.896, 19.66], [9.21, 4.559, 21.826], [0.459, 1.708, 23.842], [2.336, 3.644, 17.974], [0.481, 7.361, 18.085], [4.55, 5.732, 14.256], [9.209, 5.812, 23.41], [9.324, 6.586, 16.789], [0.46, 8.396, 22.31], [2.212, 4.558, 21.831], [9.607, 3.567, 14.489], [0.262, 4.508, 12.905], [0.297, 6.756, 13.712], [6.478, 6.302, 16.222], [1.355, 0.216, 12.117], [2.458, 6.762, 14.48], [0.309, 9.403, 15.344], [1.686, 2.884, 12.149], [7.838, 6.423, 11.542], [3.532, 1.136, 16.699], [8.642, 1.416, 14.332], [0.618, 8.048, 11.591], [5.466, 0.064, 16.167], [8.087, 8.341, 14.54], [3.624, 3.975, 12.927], [0.383, 3.916, 16.331], [7.453, 7.23, 17.896], [3.935, 7.192, 16.27], [5.694, 3.484, 18.128], [2.895, 0.071, 14.366]]}, "structure_after_r2SCAN": {"cell_angstrom": [10.5, 10.5, 29.0], "elements": "O O O O Si O O Si O Si O Si O O O O O Si Si O O Si Si Si O Si O O O Si O O O Si Si O O O Si O Si O O Si O Si O O Si O O O O O Si O O O O O O Si O Si Si O O O Si O O Si O O Hf O O O O O Hf O Hf Hf O O O Hf Hf O Hf Hf O O Hf Hf O O O O O O O O O Hf O O Hf Hf O O O O O O O Hf O O O Hf Hf Hf O Hf Hf O O O Hf O O O Hf O O O Hf O Hf O Hf O O Y O O O Y O O O O La Y Y O Y La Y O O O", "tags": "11101010110011101010101001111111010100000111000000000001100111001111000111221212221211212222211111112212122121221211212111211122221221122111212211111111111111111111", "positions_angstrom": [[1.751, 4.701, 14.286], [7.974, 8.198, 9.764], [8.826, 4.006, 11.147], [5.884, 2.443, 5.429], [0.842, 1.644, 11.418], [0.564, 1.267, 5.344], [9.127, 8.524, 12.245], [8.22, 1.629, 8.229], [8.699, 5.818, 9.048], [5.065, 6.669, 15.109], [4.979, 0.571, 7.195], [3.121, 4.092, 7.612], [6.583, 8.689, 12.101], [0.616, 9.269, 9.697], [3.938, 0.089, 11.712], [8.508, 2.124, 5.19], [2.443, 8.494, 12.658], [9.2, 8.319, 5.807], [1.733, 8.557, 8.855], [8.0, 7.351, 5.201], [5.55, 0.819, 9.817], [5.835, 0.018, 8.448], [7.846, 7.988, 11.392], [1.862, 1.843, 8.707], [3.276, 1.653, 5.561], [4.436, 8.039, 8.849], [8.303, 1.928, 9.781], [3.22, 4.87, 9.039], [2.741, 5.549, 11.628], [3.078, 6.049, 10.133], [7.388, 2.098, 12.406], [1.878, 7.074, 9.664], [7.012, 6.582, 7.478], [8.848, 5.533, 10.613], [3.934, 6.487, 6.099], [3.249, 9.128, 9.038], [9.583, 1.3, 7.426], [5.411, 6.386, 5.405], [4.66, 1.943, 6.379], [0.157, 7.94, 5.157], [6.974, 6.236, 5.876], [9.798, 1.738, 11.943], [3.153, 1.718, 9.671], [8.431, 2.422, 11.285], [1.915, 0.639, 7.615], [9.534, 1.0, 5.823], [1.792, 3.168, 7.744], [2.84, 7.321, 5.24], [8.152, 7.243, 8.438], [7.395, 0.229, 8.041], [2.162, 9.77, 5.354], [4.149, 7.168, 7.541], [7.429, 4.682, 5.558], [3.195, 5.057, 6.324], [1.643, 8.293, 5.737], [6.18, 10.503, 14.043], [4.442, 6.973, 10.078], [9.048, 9.944, 5.556], [7.467, 2.858, 7.471], [10.317, 5.996, 11.038], [4.585, 2.635, 11.664], [6.432, 8.968, 13.7], [4.41, 3.12, 7.468], [1.981, 0.748, 5.97], [4.334, 1.363, 10.744], [0.674, 1.796, 9.807], [5.743, 8.921, 8.638], [5.193, 8.047, 14.205], [7.337, 3.072, 5.863], [9.196, 7.953, 7.41], [1.437, 8.235, 7.334], [2.751, 10.083, 12.661], [5.147, 1.486, 17.959], [0.196, 9.057, 19.645], [1.906, 1.144, 22.902], [0.153, 7.542, 23.326], [7.417, 1.106, 18.892], [1.909, 10.391, 21.318], [0.01, 1.113, 18.991], [5.407, 10.398, 21.314], [8.905, 1.145, 22.9], [5.406, 7.871, 21.515], [9.005, 10.38, 19.191], [5.406, 1.148, 22.899], [7.426, 6.245, 18.796], [-0.148, 6.079, 18.399], [5.406, 2.621, 21.509], [6.938, 2.68, 17.708], [7.157, 8.985, 21.798], [7.157, 5.102, 23.271], [5.406, 6.397, 22.903], [0.158, 3.73, 21.8], [3.657, 5.102, 23.275], [0.197, 4.012, 19.748], [9.706, 8.119, 14.543], [1.43, 0.337, 15.646], [4.867, 7.012, 18.646], [2.049, 7.16, 18.492], [1.899, 9.793, 17.401], [2.847, 1.734, 19.179], [0.156, 5.1, 23.271], [8.907, 7.866, 21.505], [0.251, 1.814, 15.859], [7.159, 7.545, 23.325], [7.135, 9.167, 19.618], [7.157, 3.734, 21.797], [1.906, 7.863, 21.512], [9.114, 9.267, 17.551], [3.655, 8.983, 21.802], [8.884, 4.89, 19.158], [7.156, 10.352, 23.273], [0.155, 10.35, 23.269], [7.091, 3.833, 19.692], [1.906, 2.613, 21.51], [5.355, 9.422, 17.296], [3.707, 9.45, 19.537], [3.654, 7.543, 23.33], [5.575, 5.291, 19.195], [8.907, 2.616, 21.51], [6.865, 1.874, 15.929], [3.648, 4.342, 19.614], [1.715, 5.251, 19.18], [3.656, 3.734, 21.8], [3.606, 8.173, 17.776], [8.661, 3.732, 17.548], [1.71, 10.686, 19.261], [1.906, 6.394, 22.904], [5.406, 5.149, 21.316], [3.656, 2.293, 23.326], [3.658, 10.352, 23.275], [3.552, 2.903, 17.812], [7.155, 2.295, 23.324], [8.904, 10.394, 21.315], [1.083, 7.964, 15.772], [5.594, 10.397, 19.14], [8.907, 5.143, 21.314], [0.156, 2.292, 23.329], [2.062, 4.262, 17.507], [0.204, 7.918, 17.576], [4.395, 5.56, 14.154], [8.906, 6.396, 22.897], [9.266, 7.096, 16.274], [0.157, 8.98, 21.797], [1.908, 5.142, 21.319], [9.454, 3.667, 14.181], [0.218, 4.578, 12.704], [0.262, 6.811, 13.49], [6.314, 6.342, 15.996], [1.374, 0.23, 12.02], [2.355, 6.851, 14.239], [-0.122, 10.02, 14.552], [1.613, 2.878, 12.114], [7.746, 6.351, 11.502], [3.106, 1.753, 16.202], [8.566, 1.455, 14.257], [0.597, 8.027, 11.439], [5.017, 0.616, 15.723], [7.7, 8.543, 14.648], [3.495, 3.942, 12.901], [0.104, 4.11, 16.044], [7.302, 7.789, 17.203], [3.76, 7.2, 16.031], [5.357, 4.026, 17.626], [2.932, 0.058, 14.225]]}, "run_times": ["melt and quench of 2 cells with the learned potential PET-MAD, 64 runs (164 atoms): 2,254 to 5,238 s each on 4 vCPUs (AMD EPYC, Intel Xeon).", "r²SCAN relaxation, 128 runs (164 atoms): 128 to 759 s each on 16 vCPUs (AMD EPYC, Intel Xeon).", "HSE06 single point, 4 runs (164 atoms): 476 to 512 s each on 16 vCPUs (AMD EPYC)."]}